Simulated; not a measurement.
{"formula": "AuAlSn", "space_group": "C2/m", "property": "orbital make-up of the electronic states", "method": {"name": "r²SCAN, with Löwdin's projections of the states", "program": "our DFT code", "known_error": "In our tests on 61 crystals, our DFT code and VASP agreed within 0.05 eV on a centre and 1 point on a share nine times in ten, but another choice of orbitals often changes a share by 10 to 60% of itself, and typically moves a centre by 0.1 eV, or by 0.3 for an early metal's d and 0.7 for a metal's p."}, "notes": ["Our DFT code projects the states on free atoms' orbitals, made orthogonal by Löwdin's method, and our own script averages over energy, so counts and shares are approximate.", "A shell's centre is the mean energy of the middle 80% of its filled states, over all its element's atoms, and its marks are the means around their 10% and 90% points. Its count includes its share of the bonds, so a formally empty shell has one too.", "Energies are from the Fermi level, and states are counted down to −12 eV, or −17 for Al 3p, Sn 5s and Sn 5p. A shell may have gaps between its marks, so its centre is a mean and needn't be a level. Weight in a distant band can pull a mark far out, and the centre too.", "Densities of states are of both spins, and are converged to about 5%, except beside narrow peaks and in dips. Those at the Fermi level are averaged over about 0.1 eV, so beside a steep edge they take in its tail.", "The rest of the states lies in shells that aren't named, such as most elements' outer s, or in no orbital, as between the atoms. Most metals' empty p shells aren't projected on, so their neighbours' counts and shares take in part of that weight.", "These states are calculated without spin–orbit coupling, which would split Au 5d and Sn 5p.", "The remaining notes are on the crystal's structure and ground state.", "r²SCAN puts grey tin, the reference for Sn, about 0.1 eV per atom too far below white tin, the metal (against the real difference in Mehl et al., arXiv:2010.07168). So a metal's formation energy can be about 0.1 eV too high for each Sn atom, as our fit to measured intermetallics also finds, with a wide scatter. That changes its energy above the hull only where elemental Sn is a competing phase."], "caution": "The crystal's structure or ground state is in some doubt; see the notes after the results.", "values": {"filled_shells": {"Au 5d": {"electrons_per_atom": 9.5, "centre_eV": -5.7, "lower_mark_eV": -6.8, "upper_mark_eV": -4.3}, "Al 3p": {"electrons_per_atom": 2.2, "centre_eV": -4.42, "lower_mark_eV": -8.8, "upper_mark_eV": -0.7}, "Sn 5s": {"electrons_per_atom": 1.6, "centre_eV": -6.71, "lower_mark_eV": -10.0, "upper_mark_eV": -1.9}, "Sn 5p": {"electrons_per_atom": 2.5, "centre_eV": -3.28, "lower_mark_eV": -7.9, "upper_mark_eV": -0.5}}, "states_at_the_fermi_level_per_eV_per_atom": 0.29, "mean_states_per_eV_per_atom_in_ranges_from_the_fermi_level": {"−1.5 to 0 eV": 0.38, "−0.3 to 0 eV": 0.32, "0 to 0.3 eV": 0.28, "0 to 1.5 eV": 0.32}, "shares_at_the_fermi_level_percent": {"Sn 5p": 46, "Al 3p": 25, "Sn 5s": 6, "Au 5d": 6, "the rest": 16}, "states_at_the_fermi_level_per_eV_per_atom_of_its_element": {"Au 5d": 0.051, "Al 3p": 0.22, "Sn 5s": 0.056, "Sn 5p": 0.4}}, "structure": {"cell": {"a": 6.727, "b": 5.457, "c": 6.975, "beta": 104.72}, "sites": [["Au", "4i", 0.1877, 0, 0.7826], ["Al", "4g", 0, 0.2538, 0], ["Sn", "4i", 0.2554, 0, 0.386]], "relaxed_in": "r²SCAN", "starting_structure": "a calculated one from the Alexandria database"}, "ground_state": {"method": "r²SCAN", "program": "our DFT code", "energy_above_hull_meV_per_atom": 112, "magnetic_order": "none"}, "notes_on_the_results": {"notes": ["Within 1.5 eV of the Fermi level the density of states, per eV and atom and averaged over about 0.1 eV, is highest (0.43) at the lower end of that range. Within 1.5 eV of the Fermi level it is lowest (0.27) at +0.40 eV.", "The remaining notes are on the crystal's structure and ground state.", "Started from a learned potential's guess instead, DFT relaxes the crystal into another form, with space group C2/m and 21.05 Å³ per atom, which is 11 meV per atom lower, and which the energy above the hull doesn't count."]}, "run_times": {"this_property": ["Our DFT code, r²SCAN single point with density of states (6 atoms, 486 k-points, 2,560-point k-mesh for the density of states): 30 s on 16 vCPUs (Intel Xeon)."]}}